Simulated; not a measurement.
{"formula": "KHF2", "space_group": "I4/mcm", "property": "point defect", "of": {"defect": "interstitial H"}, "method": {"name": "HSE06 supercell at one k-point, with the atoms held where r²SCAN left them after a search in PBEsol, and corrected for its size", "program": "VASP 6.6.1, with our DFT code for the band gap and the permittivities, and pydefect 0.10.1 for the correction", "known_error": "Hydrogen's levels were 0.09 eV from measured ones on average in eight semiconductors, though in wide gaps it came out deep where a shallow state is also seen."}, "notes": ["Charges from +1 to −1 were calculated, in a supercell of 64 atoms whose images lie 10.4 Å apart. There, at one mean-value k-point, away from Γ, VASP relaxed nine defect structures with PBEsol, and then, with r²SCAN, the best at each charge that the defect held. A relaxation stops, often at its first step in the second functional, once it is predicted to gain under 4 meV more in the first or 8 meV in the second, and that gain is counted. One that runs out of steps may have up to 50 meV left. The size correction (after Kumagai and Oba) uses a static permittivity of 4.5 to 6.9 by axis.", "Only its likeliest places were calculated, so a lower one may have been missed. Only the nearest neighbours are listed, so longer bonds may be left out.", "The remaining notes are on the crystal's structure and ground state.", "The gap of a halide in r²SCAN is typically 25 to 35% too narrow, by our tests."], "caution": "Some of these results are doubtful; see the notes after them.", "values": {"host_band_gap_eV": 9.4, "stable_charges": [1, -1], "transition_levels": [{"charges": "+1/-1", "above_valence_band_eV": 6.25, "below_conduction_band_eV": 3.14}]}, "structure": {"cell": {"a": 5.615, "c": 6.731}, "sites": [["K", "4a", 0, 0, 0.25], ["H", "4d", 0, 0.5, 0], ["F", "8h", 0.1434, 0.6434, 0]], "relaxed_in": "r²SCAN", "starting_structure": "a measured one from the Crystallography Open Database"}, "ground_state": {"method": "r²SCAN", "program": "our DFT code", "energy_above_hull_meV_per_atom": 0, "magnetic_order": "none"}, "notes_on_the_results": {"notes": ["VASP then ran HSE06 on three of the defect's structures and on the perfect cell, with the atoms held. Those are the states that were stable in r²SCAN or might become so, and the hybrid hasn't tested any other charge. The valence-band top is the perfect cell's highest level, moved by r²SCAN's step from its k-point to the true top, and the gap of 9.4 eV is HSE06's by our DFT code.", "As the Fermi level rises through the gap, the defect's charge goes from +1 to −1. (+1/−1) lies 6.25 eV above the valence-band top and 3.14 eV below the conduction-band bottom. It takes more than one electron at once (negative U), and there the charge 0 lies 0.91 eV higher.", "Counting from the valence-band top, the study from r²SCAN's energies, in the same gap, has (+1/−1) at 6.05 eV.", "At a charge of +1, it has 2 F at 1.14 Å. At a charge of −1, it has 1 H at 0.75 Å, and one H atom has moved 1.1 Å towards it.", "HSE06 often makes so wide a gap too narrow, by a few tenths of an eV or, in the widest, by over 2 eV, so levels may lie further from one edge or both than is given, and one just inside the true gap may be missed."]}, "run_times": {"this_property": ["Our DFT code, r²SCAN single point (8 atoms, 5×5×5 k-mesh): 5 s on 4 vCPUs (AMD EPYC).", "Our DFT code, HSE06 single point with band energies, 2 runs (8 atoms, 75 k-points): 11 s (bands at 1 k-point) and 13 s (bands at 2 k-points) on 16 vCPUs (AMD EPYC).", "Our DFT code, r²SCAN single point with band energies (8 atoms, 6×6×6 k-mesh, bands at 4 k-points): 6 s on 4 vCPUs (AMD EPYC).", "Our DFT code, r²SCAN DFPT Γ-point phonons, permittivity and Born charges with their ground state (8 atoms, 5×5×5 k-mesh, further k-points of its own for the field's response): 14 s on 16 vCPUs (AMD EPYC).", "pydefect, finite-size charge corrections, 11 runs: 2 to 3 s each on 4 vCPUs (AMD EPYC), summing to 24 s.", "Its runs, timed or not, include those on the perfect crystal, and the semilocal search for the defect's structures."]}}